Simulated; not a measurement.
{"formula": "CePt2", "space_group": "Fd-3m", "property": "relaxed structure and ground state", "method": {"name": "PBE+D3", "program": "dft", "in_general": "The crystal is relaxed with density functional theory in a plane-wave PAW code, using PBE+D3, with spin. That is PBE, a GGA functional, with the D3(BJ) correction for dispersion forces. DFT starts from a learned potential's guess (PET-MAD or PET-OMat) where that lies near the starting structure, and from the starting structure too where the guess goes far. A few collinear magnetic orders are tried wherever a moment survives, and the relaxation keeps the starting symmetry unless such an order lowers it. All this is at 0 K, for perfectly ordered crystals, without zero-point energy, spin–orbit coupling or a Hubbard U."}, "notes": ["Ce's 4f electrons are in the valence. Functionals often place such levels poorly, and we haven't tested PBE+D3 on them."], "values": {"volume_Å3_per_atom": 18.86, "density_g_per_cm3": 15.56, "formation_energy_eV_per_atom": -0.96, "band_gap_eV": 0.0, "magnetic_order": "ferromagnetic", "net_spin_moment_μB_per_formula_unit": 0.73, "largest_atomic_spin_moment_μB": 0.7}, "structure": {"origin_choice": 2, "cell": {"a": 7.678}, "sites": [["Ce", "8a", 0.125, 0.125, 0.125], ["Pt", "16d", 0.5, 0.5, 0.5]], "relaxed_in": "PBE+D3", "starting_structure": "a calculated one from the Materials Project", "before_relaxation": {"space_group": "Fd-3m", "origin_choice": 2, "cell": {"a": 7.762}, "sites": [["Ce", "8a", 0.125, 0.125, 0.125], ["Pt", "16d", 0.5, 0.5, 0.5]]}}, "notes_on_the_results": {"notes": ["Relaxed CePt₂: space group Fd-3m, 6 atoms in the primitive cell, 18.86 Å³ per atom, 15.56 g/cm³", "Neighbours: Ce has 12 Pt at 3.18 Å and 4 Ce at 3.32 Å. Pt has 6 Pt at 2.71 Å and 6 Ce at 3.18 Å [icosahedron].", "Formation energy: −0.960 eV per atom, from fcc Ce (space group Fm-3m) and fcc Pt (space group Fm-3m).", "Magnetism: ferromagnetic, with a net moment of 0.73 μB per formula unit (μ₀M = 0.151 T). The moments within atomic spheres, whose radii are about 0.4 of each atom's shortest bond and so grow with it, are Ce 0.70, Pt −0.03 μB.", "This is the lowest state found from seven collinear starts. On the structure relaxed from parallel spins, rougher runs with fewer k-points give the states these energies in meV per Ce, by the share of Ce–Ce pairs that are opposed: parallel, 0; 1/4 at 3.32 Å and 7/12 at 6.37 Å, +7.8; 1/4 at 3.32 Å and 3/4 at 6.37 Å, +8.0; half at 3.32 Å and half at 6.37 Å (0.5 μB on Ce), +14.6. With each relaxed and with the full k-points, the best other state lies 8.7 meV per Ce higher. The list leaves out further states, from +16.5 up.", "Band gap (PBE+D3): none, so it is a metal. The density of states at the Fermi level, averaged over about 0.1 eV, is 2.09 per eV per atom. Its spin polarisation is 77%, in favour of the majority spin."]}, "run_times": {"this_calculation": ["PBE+D3 single point, 26 runs: from 2 s (6 atoms, 7×7×7 k-mesh, light settings) to 3.4 min (12 atoms, 256 k-points, spin-polarised, light settings) on 4 vCPUs, summing to 19 min.", "PBE+D3 single point, 15 runs (spin-polarised): from 20 s (6 atoms, 9×9×9 k-mesh) to 12 min (24 atoms, 108 k-points, light settings) on 16 vCPUs, summing to 38 min.", "PBE+D3 single point (24 atoms, 256 k-points, spin-polarised): 6.3 min on 32 vCPUs (AMD EPYC).", "PBE+D3 relaxation, 4 runs (6 atoms, spin-polarised): from 29 s (9×9×9 k-mesh, 2 steps) to 44 s (7×7×7 k-mesh, 5 steps) on 4 vCPUs (AMD EPYC), summing to 2.5 min.", "PBE+D3 relaxation, 6 runs (spin-polarised): from 16 s (12 atoms, 196 k-points, 2 steps) to 7.7 min (12 atoms, 500 k-points, 4 steps) on 16 vCPUs, summing to 12 min.", "PBE+D3 single point with band energies (6 atoms, 1,024 k-points, bands at 72 k-points, spin-polarised): 53 s on 4 vCPUs (AMD EPYC).", "PBE+D3 single point with band energies (6 atoms, 1,024 k-points, bands at 72 k-points, spin-polarised): 52 s on 16 vCPUs (Intel Xeon).", "s-dftd3, D3 dispersion energies at several volumes (6 atoms): 1 s on 4 vCPUs (Intel Xeon).", "Together these used 18 vCPU-hours."]}}